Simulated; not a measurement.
{"formula": "LiBaSbSe3", "space_group": "Pbam", "property": "spin–orbit splittings at the band edges", "method": {"name": "r²SCAN with spin–orbit coupling", "program": "dft", "known_error": "In our tests on 11 semiconductors with no atom heavier than tellurium, r²SCAN's split-off energies were typically 5% under the measured ones (in Carrier and Wei, arXiv:cond-mat/0403409), while its gaps are usually too narrow, and its spin splittings have had only one test against measurement (Sakano et al., arXiv:1205.3005)."}, "notes": ["The bands, and so the gap, were made self-consistent with spin–orbit coupling, with no atom moved.", "The crystal has an inversion, which with time reversal keeps every level twofold, so no band's spins are split.", "Coordinates of k are in the reciprocal axes of the conventional cell.", "The remaining notes are on the crystal's structure and ground state.", "The gap in r²SCAN+rVV10 is typically 20 to 30% too narrow, by our tests."], "values": {"r²SCAN_gap_without_the_coupling_eV": 1.8, "r²SCAN_gap_with_the_coupling_eV": 1.7, "valence_top_at": "Γ", "conduction_bottom_at": "near k = (0.08, 0, 0)", "valence_spin_splitting_meV": 0, "valence_spin_splitting_coefficient_α_eV_Å": 0, "conduction_spin_splitting_meV": 0, "conduction_spin_splitting_coefficient_α_eV_Å": 0}, "structure": {"cell": {"a": 12.152, "b": 12.715, "c": 9.096}, "sites": [["Li", "8i", 0.2327, 0.1842, 0.2448], ["Ba", "4g", 0.0068, 0.334, 0], ["Ba", "4h", 0.1713, 0.9808, 0.5], ["Sb", "4g", 0.2023, 0.9648, 0], ["Sb", "4h", 0.0019, 0.7157, 0.5], ["Se", "4g", 0.2357, 0.765, 0], ["Se", "4h", 0.2146, 0.7288, 0.5], ["Se", "8i", 0.0223, 0.1523, 0.2858], ["Se", "8i", 0.1607, 0.5051, 0.2096]], "relaxed_in": "r²SCAN+rVV10", "starting_structure": "a measured one from the Crystallography Open Database"}, "ground_state": {"method": "r²SCAN+rVV10", "program": "dft", "energy_above_hull_meV_per_atom": 0, "magnetic_order": "none"}, "notes_on_the_results": {"notes": ["Without the coupling, neither edge is a threefold level that lies clear of the other bands, so no split-off energy is given."]}, "run_times": {"this_property": ["r²SCAN single point (48 atoms, 8 k-points): 67 s on 4 vCPUs (Intel Xeon).", "r²SCAN single point (48 atoms, 36 k-points): 40 s on 16 vCPUs (Intel Xeon).", "r²SCAN single point with band energies, 3 runs (48 atoms, 8 k-points): from 26 s (bands at 7 k-points) to 88 s (bands at 47 k-points) on 16 vCPUs (Intel Xeon), summing to 2.5 min.", "r²SCAN+SOC single point with band energies (48 atoms, 8 k-points, with a search for the band edges over many further k-points): 2.2 min on 16 vCPUs (Intel Xeon).", "Together these used 90 vCPU-minutes."]}}